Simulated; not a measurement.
{"formula": "Ba2CuF6", "space_group": "I4/mmm", "property": "relaxed structure and formation energy", "method": {"name": "r²SCAN", "program": "dft", "known_error": "On oxides and halides in our tests, it missed measured formation enthalpies by 0.07 eV per atom and volumes by 1% on average. Its competing phases and elements may have used any of our builds. Put on one zero, their energies agreed within 0.13 meV per atom in nine of ten, but about one magnetic run in fifty ended in another state."}, "notes": ["A learned potential took the relaxation's first steps, and DFT finished it. No distortion of lower symmetry was looked for, except any that an order of spins or orbitals brings, so the crystal may be unstable against one.", "The hull is built from a list of measured and predicted phases of these elements, in the same method. Most of those were relaxed by a learned potential and then loosely by DFT, which in a few left the potential's cell as it was.", "In our tests the cohesive energies of 22 transition metals missed by 0.4 eV per atom on average, and a compound carries its elements' errors in proportion.", "A label such as F1 counts that element's sites, in the structure's order.", "The formation energy is relative to bcc Ba, fcc Cu and F₂ molecules.", "A real form can lie above another if it is made at high pressure or temperature. DFT can also misrank two forms, as r²SCAN puts rutile above anatase, and hcp Co above bcc.", "Its gap is called direct or indirect in the zone of the magnetic cell, which is twice as large as the crystal's primitive cell and folds its bands.", "r²SCAN can choose the wrong magnetic order, or give one to a crystal that really has none."], "caution": "Some of these results are doubtful; see the notes after them.", "values": {"formation_energy_eV_per_atom": -3.422, "energy_above_hull_meV_per_atom": 12, "cohesive_energy_eV_per_atom": 4.89, "band_gap_eV": 0.71, "gap_is_direct": false, "least_direct_gap_eV": 1.22, "density_g_per_cm3": 5.6, "volume_Å3_per_atom": 14.91, "magnetic_order": "antiferromagnetic", "kind_of_order_is_decided_in_this_method": true, "net_moment_μB_per_formula_unit": 0.0, "dimensions_of_bonding": 3, "is_polar": false, "nearest_neighbours_Å": {"Cu–F": 1.85, "Ba–F": 2.61}, "neighbours": {"Ba": "12 F (4 at 2.61, 4 at 2.99 and 4 at 3.09 Å) [BaF₁₂ cuboctahedron; 1 more F at 3.55 Å]", "Cu": "6 F (2 at 1.85 and 4 at 2.09 Å, the nearest two 180° apart) [CuF₆ octahedron, uneven bonds]", "F1": "2 Cu at 2.09 Å (180° apart) and 4 Ba at 3.09 Å", "F2": "4 Ba at 2.61 Å", "F3": "1 Cu at 1.85 Å and 4 Ba at 2.99 Å"}, "shortest_distances_of_other_pairs_Å": {"Ba–Cu": 3.73}, "lowest_mixture_of_other_formulas": [{"formula": "BaCuF4", "space_group": "Cmc2_1", "share_of_atoms": 0.667, "formation_energy_eV_per_atom": -3.038, "structure_is_from": "the Materials Project"}, {"formula": "BaF2", "space_group": "Fm-3m", "share_of_atoms": 0.333, "formation_energy_eV_per_atom": -4.183, "structure_is_from": "the Materials Project"}], "energy_above_that_mixture_meV_per_atom": -2}, "measured": ["Measured at an unlisted temperature, in space group Cmce: a = 15.792 Å, b = 5.915 Å and c = 5.814 Å (Zeitschrift für Naturforschung B 32, 476, 1977; COD 7221242). The relaxed volume is 1.2% smaller. The relaxed crystal is more symmetric than the measured one: its cell's shape differs by strains of up to 2.4%, and its atoms are displaced by up to 0.20 Å. The measured crystal has twice as many atoms in its primitive cell.", "Measured on Ba2CuF6 (Cmce): volume 15.09 Å³/atom (diffraction)."], "structure": {"cell": {"a": 4.181, "c": 15.354}, "sites": [["Ba", "4e", 0, 0, 0.352], ["Cu", "2a", 0, 0, 0], ["F", "4c", 0, 0.5, 0], ["F", "4d", 0, 0.5, 0.25], ["F", "4e", 0, 0, 0.1206]], "relaxed_in": "r²SCAN", "before_relaxation": {"source": "a calculated one from the Materials Project", "space_group": "I4/mmm", "cell": {"a": 4.172, "c": 15.538}, "sites": [["Ba", "4e", 0, 0, 0.3526], ["Cu", "2a", 0, 0, 0], ["F", "4c", 0, 0.5, 0], ["F", "4d", 0, 0.5, 0.25], ["F", "4e", 0, 0, 0.1197]]}}, "notes_on_the_results": {"notes": ["Through its 12 F, Ba shares faces with 5 Ba and 4 Cu, edges with 4 Ba, and corners with 8 Ba. Through its 6 F, Cu shares faces with 8 Ba, and corners with 4 Cu (Cu–F–Cu 180°).", "The crystal lies 12 meV per atom above another structure of this formula, a measured one (COD 7221242) in space group Cmce. That structure has a formation energy of −3.434 eV per atom and 15.2 Å³ per atom, and is listed with 18 atoms in its primitive cell. On its own mesh of k-points, that structure's gap is 1.6 eV in r²SCAN (a full calculation may find another magnetic order, and a gap that differs by about 1 eV).", "The relaxed crystal is itself among the listed phases, one from the Materials Project, and the Materials Project or the COD lists a sample in its space group.", "Without a U, the gap in r²SCAN of a compound with moments on an open d shell can be several times too narrow."]}, "run_times": {"relaxation_and_ground_state": ["The learned potential PET-MAD, first guess at the structure, which DFT may not use (9 atoms): 11 s on 4 vCPUs (AMD EPYC).", "r²SCAN single point, 6 runs: from 5 s (9 atoms, 243 k-points, light settings) to 16 s (18 atoms, 128 k-points, spin-polarised, light settings) on 4 vCPUs (AMD EPYC), summing to 56 s.", "r²SCAN single point, 5 runs (spin-polarised): from 6 s (18 atoms, 144 k-points, light settings) to 26 s (18 atoms, 400 k-points) on 16 vCPUs (AMD EPYC), summing to 62 s.", "r²SCAN relaxation, 2 runs (400 k-points, spin-polarised, 5 steps): 15 s (9 atoms) and 35 s (18 atoms) on 16 vCPUs (AMD EPYC).", "r²SCAN single point with band energies, 2 runs (18 atoms, 400 k-points, spin-polarised): 36 s (bands at 39 k-points) and 46 s (bands at 179 k-points) on 16 vCPUs (AMD EPYC).", "Together these used 56 vCPU-minutes."]}}